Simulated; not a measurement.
{"formula": "BaY2AgAu2In3", "space_group": "Amm2", "property": "relaxed structure and formation energy", "method": {"name": "r²SCAN", "program": "our DFT code", "known_error": "On alloys and other crystals with few anions or none in our tests, it missed measured formation enthalpies by 0.05 eV per atom and volumes by 1.5% on average. Its competing phases and elements may have used any of our builds. Put on one zero, their energies agreed within 0.13 meV per atom in nine of ten, but about one magnetic run in fifty ended in another state."}, "notes": ["A learned potential took the relaxation's first steps, and DFT finished it. No distortion of lower symmetry was looked for, except any that an order of spins or orbitals brings, so the crystal may be unstable against one.", "The values with spin–orbit coupling rest on a further run, with no atom moved. All the others leave it out. In our tests on six compounds, our DFT code and VASP differed by 0.01 eV per atom on average in the coupling's effect on the formation energy.", "The hull is built from a list of measured and predicted phases of these elements, in the same method. Most of those were relaxed by a learned potential and then loosely by DFT, which in a few left the potential's cell as it was.", "In our tests the cohesive energies of 22 transition metals missed by 0.4 eV per atom on average, and a compound carries its elements' errors in proportion.", "The states at the Fermi level are averaged over about 0.1 eV.", "A label such as In1 counts that element's sites, in the structure's order.", "Our list of phases has no other structure of this formula, so none was compared."], "values": {"formation_energy_eV_per_atom": -0.646, "energy_above_hull_meV_per_atom": 91, "cohesive_energy_eV_per_atom": 3.67, "band_gap_eV": 0.0, "states_at_fermi_level_per_eV_per_atom": 0.44, "unenhanced_sommerfeld_coefficient_mJ_per_K2_per_mol_of_atoms": 1.03, "density_g_per_cm3": 8.6, "volume_Å3_per_atom": 24.91, "magnetic_order": "none", "formation_energy_with_spin_orbit_eV_per_atom": -0.659, "band_gap_with_spin_orbit_eV": 0.0, "states_at_fermi_level_with_spin_orbit_per_eV_per_atom": 0.44, "dimensions_of_bonding": 3, "is_polar": true, "nearest_neighbours_Å": {"Ag–In": 2.77, "Au–In": 2.83, "Y–Au": 3.05, "Ba–Au": 3.29}, "neighbours": {"Ba": "4 Au at 3.29 Å, 1 Ag at 3.34 Å, 6 In (2 at 3.38 and 4 at 3.58 Å) and 2 Ba at 3.94 Å", "Y": "4 Au (2 at 3.05 and 2 at 3.10 Å), 1 Ag at 3.31 Å and 6 In (2 at 3.34, 2 at 3.46 and 2 at 3.49 Å)", "Ag": "6 In (2 at 2.77 and 4 at 2.90 Å), 2 Y at 3.31 Å and 1 Ba at 3.34 Å", "Au": "3 In (1 at 2.83, 1 at 3.08 and 1 at 3.29 Å), 4 Y (2 at 3.05 and 2 at 3.10 Å) and 2 Ba at 3.29 Å", "In1": "2 Ag at 2.77 Å (91° apart), 2 Au at 3.29 Å, 2 Ba at 3.38 Å, 4 Y at 3.49 Å and 2 In at 3.51 Å", "In2": "2 Au at 2.83 and 3.08 Å, 2 Ag at 2.90 Å, 4 Y (2 at 3.34 and 2 at 3.46 Å), 1 In at 3.51 Å and 2 Ba at 3.58 Å"}, "shortest_distances_of_other_pairs_Å": {"Y–Y": 3.94, "Ag–Ag": 3.94, "Au–Au": 3.94}, "lowest_mixture_of_other_formulas": [{"formula": "YAuIn", "space_group": "P-62m", "share_of_atoms": 0.667, "formation_energy_eV_per_atom": -0.868, "structure_is_from": "the Materials Project"}, {"formula": "BaAg2", "space_group": "P6/mmm", "share_of_atoms": 0.167, "formation_energy_eV_per_atom": -0.291, "structure_is_from": "the Materials Project"}, {"formula": "BaIn2", "space_group": "Imma", "share_of_atoms": 0.167, "formation_energy_eV_per_atom": -0.655, "structure_is_from": "the Materials Project"}], "energy_above_that_mixture_meV_per_atom": 91}, "structure": {"cell": {"a": 3.944, "b": 14.13, "c": 8.046}, "sites": [["Ba", "2a", 0, 0, 0], ["Y", "4d", 0, 0.2026, 0.3788], ["Ag", "2a", 0, 0, 0.5844], ["Au", "4e", 0.5, 0.1804, 0.0834], ["In", "2b", 0.5, 0, 0.3418], ["In", "4e", 0.5, 0.1326, 0.7101]], "relaxed_in": "r²SCAN", "before_relaxation": {"source": "a calculated one from the Open Quantum Materials Database", "space_group": "Amm2", "cell": {"a": 4.021, "b": 14.117, "c": 8.06}, "sites": [["Ba", "2a", 0, 0, 0], ["Y", "4d", 0, 0.2038, 0.386], ["Ag", "2a", 0, 0, 0.583], ["Au", "4e", 0.5, 0.1781, 0.0917], ["In", "2b", 0.5, 0, 0.3401], ["In", "4e", 0.5, 0.1316, 0.7129]]}}, "notes_on_the_results": {"notes": ["The formation energy is relative to bcc Ba, hcp Y (ferromagnetic in r²SCAN, unlike the real metal; the moments lower that metal by about 40 meV per Y atom), fcc Ag, fcc Au and tetragonal In.", "The BaAg₂ in the mixture lies 7 meV per atom below a measured form, which is in space group Imma (COD 2009180).", "No lower state came from starting with parallel or opposed spins."]}, "run_times": {"relaxation_and_ground_state": ["The learned potential PET-MAD, first guess at the structure, which DFT may not use (9 atoms): 10 s on 4 vCPUs (Intel Xeon).", "Our DFT code, r²SCAN single point, 7 runs (9 atoms): from 18 s (168 k-points, light settings) to 40 s (396 k-points) on 4 vCPUs, summing to 3.3 min.", "Our DFT code, r²SCAN single point, 5 runs (spin-polarised, light settings): from 9 s (9 atoms, 168 k-points) to 18 s (18 atoms, 84 k-points) on 16 vCPUs (AMD EPYC), summing to 71 s.", "Our DFT code, r²SCAN relaxation, 2 runs (9 atoms, 5 steps): 13 s (168 k-points) and 21 s (396 k-points) on 16 vCPUs (AMD EPYC).", "Our DFT code, r²SCAN single point with band energies (9 atoms, 210 k-points, bands at 183 k-points): 69 s on 16 vCPUs (Intel Xeon).", "Our DFT code, r²SCAN single point with density of states (9 atoms, 80 k-points, 640-point k-mesh for the density of states): 39 s on 4 vCPUs (Intel Xeon).", "Our DFT code, r²SCAN+SOC single point with density of states (9 atoms, 80 k-points, 640-point k-mesh for the density of states): 44 s on 16 vCPUs (AMD EPYC).", "Together these used 75 vCPU-minutes."]}}